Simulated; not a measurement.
{"formula": "Ga2S3", "space_group": "Cc", "property": "the optical frequencies, with the atoms that move in each", "method": {"name": "lattice dynamics at Γ, starting from the crystal as relaxed in vdW-DF-cx", "program": "VASP 6.6.1", "run_in": "vdW-DF-cx", "as_run": ["VASP calculated the vibrations at Γ from displacements in vdW-DF-cx, for the relaxed crystal."], "in_general": "The harmonic frequencies at the zone centre of the primitive cell are calculated in the ground state's own method and magnetic order, for a metal or an insulator. They leave out the longitudinal shift, anharmonicity and the rest of the zone, so they can't show that a crystal is stable. Against 15 or more crystals' measurements, r²SCAN's and HSE06's highest frequency was typically 2 or 3% off, more if soft. Our DFT code gives the force constants, or VASP the forces on displaced atoms, from which our own scripts take them. The scripts impose the crystal's symmetry and the acoustic sum rule, and find the modes."}, "notes": ["VASP calculated the vibrations at Γ from displacements in vdW-DF-cx, for the relaxed crystal."], "values": {"lowest_optical_vibration_at_Γ_in_cm⁻¹": 68, "highest_vibration_at_Γ_without_the_longitudinal_shift_in_cm⁻¹": 388}, "structure": {"cell": {"a": 11.089, "b": 6.379, "c": 7.028, "beta": 121.02}, "sites": [["Ga", "4a", 0, 0.0675, 0], ["Ga", "4a", 0.1588, 0.4033, 0.4911], ["S", "4a", 0.0224, 0.419, 0.1061], ["S", "4a", 0.2083, 0.0836, 0.6334], ["S", "4a", 0.3616, 0.3989, 0.1133]], "relaxed_in": "vdW-DF-cx", "starting_structure": "a measured one from the Crystallography Open Database"}, "notes_on_the_results": {"notes": ["Optical vibrations at Γ in cm⁻¹, each with the element that has the largest share of its kinetic energy: 68 (55% Ga), 77 (64% Ga), 82 (68% S), 95 (72% Ga), 109 (77% Ga), 110 (62% S), 135 (59% Ga), 140 (67% Ga), 142 (53% Ga), 151 (67% Ga), 170 (52% S), 232 (88% S), 263 (51% Ga), 275 (59% S), 285 (59% S), 295 (70% S), 308 (80% S), 315 (84% S), 318 (79% S), 320 (81% S), 331 (93% S), 332 (87% S), 336 (94% S), 376 (69% S), 378 (66% S), 388 (76% S), 388 (77% S). In a polar crystal these are the transverse frequencies.", "Each element's frequency in cm⁻¹, if one of its atoms moved in every primitive cell, all in step, with the other atoms held, as a root mean square over sites and directions: Ga 203 and S 274. The root mean square of all the frequencies at Γ, with the three acoustic ones as zero, is 248 cm⁻¹."]}, "run_times": {"this_calculation": ["VASP, vdW-DF-cx forces in one displaced cell for Γ phonons, 30 runs (10 atoms, 72 k-points): 61 s to 3.2 min each on 16 vCPUs, summing to 62 min."]}}